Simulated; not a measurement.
{"formula": "Tl3SbS3", "space_group": "R3m", "property": "Seebeck coefficient against doping and temperature", "of": {"carriers": "holes"}, "method": {"name": "Boltzmann equation at a constant relaxation time, on HSE06's bands with spin–orbit coupling, as our own script fitted them to its levels and r²SCAN's", "program": "The DFT code and BoltzTraP2 26.3.1", "known_error": "In our only tests with gaps over 1 eV in r²SCAN, on three oxides and TiCoSb, whose gaps reach 2.2 eV, it fell short of all 14 measured coefficients, typically by a third."}, "notes": ["BoltzTraP2 interpolated the bands from 290 k-points that symmetry leaves distinct, and misses further points near the edges by about 1 meV.", "Each mass is that of one parabolic band with as many holes and the same conductivity or Seebeck coefficient.", "The values without an axis are for grains of all orientations side by side.", "While one sign of carrier conducts, the coefficient depends on how the relaxation time changes with energy, and not on its length. The second set of values has scattering in proportion to the density of states, which in doped crystals missed measurements by more, nearly always falling short, and sometimes had the wrong sign.", "Doping only moves the Fermi level in the static crystal's bands, which is crude at 10²¹ per cm³. Phonon drag and polarons are left out, and whether the crystal can be so doped or so heated isn't calculated.", "The remaining notes are on the crystal's structure and ground state.", "The gap in r²SCAN+rVV10 is typically 20 to 30% too narrow, by our tests.", "With spin–orbit coupling a gap in r²SCAN+rVV10 is usually too narrow, so it needn't be nearer the real one than the gap without."], "caution": "Some of these results are doubtful; see the notes after them.", "values": {"net_doping_per_cm3": [1e+18, 1e+19, 1e+20, 1e+21], "seebeck_coefficient_microvolt_per_K": {"300 K": [508, 313, 142, 69], "600 K": [635, 438, 253, 122], "900 K": [718, 521, 328, 162]}, "seebeck_coefficient_with_scattering_by_density_of_states_microvolt_per_K": {"300 K": [440, 246, 76, -10], "600 K": [539, 342, 154, 18], "900 K": [610, 413, 220, 59]}, "seebeck_coefficient_by_axis_microvolt_per_K": {"a": {"300 K": [520, 324, 153, 73], "600 K": [651, 454, 268, 132], "900 K": [734, 537, 343, 175]}, "c": {"300 K": [499, 304, 131, 65], "600 K": [619, 422, 237, 110], "900 K": [699, 502, 309, 145]}}, "conductivity_over_relaxation_time_1e18_per_ohm_m_s": {"300 K": [0.044, 0.44, 4.0, 27], "600 K": [0.034, 0.34, 3.2, 23], "900 K": [0.025, 0.25, 2.4, 20]}, "conductivity_over_relaxation_time_by_axis_1e18_per_ohm_m_s": {"a": {"300 K": [0.029, 0.29, 2.8, 23], "600 K": [0.025, 0.25, 2.4, 20], "900 K": [0.02, 0.2, 2.0, 17]}, "c": {"300 K": [0.073, 0.72, 6.2, 35], "600 K": [0.051, 0.5, 4.6, 30], "900 K": [0.035, 0.35, 3.3, 25]}}, "undoped_seebeck_coefficient_microvolt_per_K": {"900 K": -344}, "undoped_seebeck_coefficient_with_scattering_by_density_of_states_microvolt_per_K": {"900 K": -584}, "undoped_seebeck_coefficient_by_axis_microvolt_per_K": {"a": {"900 K": -334}, "c": {"900 K": -356}}, "undoped_conductivity_over_relaxation_time_1e18_per_ohm_m_s": {"900 K": 0.00059}, "undoped_conductivity_over_relaxation_time_by_axis_1e18_per_ohm_m_s": {"a": {"900 K": 0.00048}, "c": {"900 K": 0.0008}}, "undoped_carriers_of_each_sign_per_cm3": {"900 K": 7600000000000000.0}, "fermi_level_below_the_valence_band_top_eV": {"300 K": [-0.09, -0.02, 0.06, 0.21], "600 K": [-0.24, -0.12, 0.01, 0.18], "900 K": [-0.44, -0.26, -0.08, 0.13]}, "conductivity_mass_in_electron_masses": {"300 K": [0.64, 0.65, 0.71, 1.1], "600 K": [0.83, 0.84, 0.89, 1.2], "900 K": [1.1, 1.1, 1.2, 1.4]}, "seebeck_mass_in_electron_masses": {"300 K": [1.1, 1.1, 1.2, 2.4], "600 K": [1.5, 1.5, 1.6, 2.3], "900 K": [1.9, 1.9, 2.0, 2.3]}, "highest_power_factor_over_relaxation_time_1e10_W_per_m_K2_s": {"300 K": 13, "600 K": 35, "900 K": 52}, "doping_at_that_power_factor_per_cm3": {"300 K": 1e+21, "600 K": 1e+21, "900 K": 1e+21}, "seebeck_coefficient_at_that_power_factor_microvolt_per_K": {"300 K": 69, "600 K": 122, "900 K": 162}, "with_a_coefficient_of_at_least_100_microvolt_per_K": {"highest_power_factor_over_relaxation_time_1e10_W_per_m_K2_s": {"300 K": 8.5}, "doping_at_that_power_factor_per_cm3": {"300 K": 2e+20}, "seebeck_coefficient_at_that_power_factor_microvolt_per_K": {"300 K": 100}}, "gap_of_these_bands_eV": 1.58}, "structure": {"cell": {"a": 9.525, "c": 7.39}, "sites": [["Tl", "9b", 0.128, 0.872, 0], ["Sb", "3a", 0, 0, 0.5694], ["S", "9b", 0.13, 0.87, 0.411]], "relaxed_in": "r²SCAN+rVV10", "starting_structure": "a calculated one from the Materials Project"}, "ground_state": {"method": "r²SCAN+rVV10", "program": "dft", "energy_above_hull_meV_per_atom": 0, "magnetic_order": "none"}, "notes_on_the_results": {"notes": ["The bands are r²SCAN's, corrected by a fit to HSE06's own levels at 51 k-points. Near the edges the fit misses a point that is left out of it by about 4 meV, on average.", "The bands have a gap of 1.58 eV, against a gap of 1.32 eV in r²SCAN with spin–orbit coupling.", "Within 0.3 eV of their top, the valence bands have maxima at the zone-boundary point k = (0, 1, 0.5) (one valley, shared by 2 bands) and at a point near k = (1, 0, 0.04) (2 valleys, 0.25 eV lower). Here k is in the reciprocal axes of the conventional cell. Valleys with a barrier of under 15 meV between them count as one.", "The undoped values hang on the gap, and the coefficient above all on the assumption that electrons and holes have the same relaxation time. At 900 K they hold only for a perfect crystal, since a real one's defects can outnumber so few carriers. At 900 K the coefficient can be tens of μV/K off, since the sums count no state over 18 kT from the Fermi level. At 300 and 600 K the gap is too wide for the sums to give them.", "The highest power factor is sought among the dopings of 10¹⁷ to 10²¹ per cm³ that give the coefficient the carriers' own sign, and leave the Fermi level within 0.5 eV of the gap. At 300, 600 and 900 K it is still rising at one of those limits. At 300 K its coefficient is under 100 μV/K in size, so the carriers' own conduction of heat would leave a poor thermoelectric."]}, "run_times": {"this_property": ["r²SCAN single point, 2 runs (7 atoms): 7 s (54 k-points) and 9 s (6×6×6 k-mesh) on 4 vCPUs (AMD EPYC).", "r²SCAN single point with band energies, 3 runs (7 atoms, 54 k-points): from 7 s (bands at 12 k-points) to 13 s (bands at 62 k-points) on 4 vCPUs (AMD EPYC), summing to 32 s.", "r²SCAN+SOC single point with band energies, 3 runs (7 atoms, 54 k-points): from 14 s (bands at 32 k-points) to 39 s (bands at 153 k-points) on 16 vCPUs (Intel Xeon), summing to 88 s.", "r²SCAN+SOC single point with band energies, 2 runs (7 atoms, 54 k-points): 18 s (bands at 6 k-points) and 34 s (bands at 12 k-points) on 4 vCPUs (Intel Xeon).", "Gaussian-process model of a hybrid's correction to the bands, 3 runs: 2 s each on 4 vCPUs (AMD EPYC), summing to 6 s.", "HSE06+SOC single point with band energies, 2 runs (7 atoms, 3×3×3 k-mesh, light settings): 3.0 min (bands at 20 k-points) and 4.8 min (bands at 25 k-points) on 16 vCPUs (Intel Xeon).", "BoltzTraP2, band interpolation and Boltzmann transport (7 atoms, 14 bands, 290 irreducible k-points): 5 s on 4 vCPUs (AMD EPYC).", "BoltzTraP2, band interpolation and search for valleys (7 atoms, 14 bands, 290 irreducible k-points): 3 s on 4 vCPUs (AMD EPYC).", "Together these used 2.6 vCPU-hours."]}}